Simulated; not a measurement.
{"formula": "Sr7Al4Sn9", "space_group": "Fmm2", "property": "relaxed structure and formation energy", "method": {"name": "r²SCAN", "program": "dft", "known_error": "On alloys and other crystals with few anions or none in our tests, it missed measured formation enthalpies by 0.05 eV per atom and volumes by 1.5% on average. Its competing phases and elements may have used any of our builds. Put on one zero, their energies agreed within 0.13 meV per atom in nine of ten, but about one magnetic run in fifty ended in another state."}, "notes": ["The values with spin–orbit coupling rest on a further run, with no atom moved. All the others leave it out.", "The hull is built from a list of measured and predicted phases of these elements, in the same method. Most of those were relaxed by a learned potential and then loosely by DFT, which in a few left the potential's cell as it was.", "The states at the Fermi level are averaged over about 0.1 eV.", "A label such as Sr1 counts that element's sites, in the structure's order.", "The formation energy is relative to fcc Sr (ferromagnetic in r²SCAN, unlike the real metal; the moments lower that metal by about 8 meV per Sr atom), fcc Al and grey Sn.", "Our list of phases has no other structure of this formula, so none was compared.", "r²SCAN puts grey tin, the reference for Sn, about 0.1 eV per atom too far below white tin, the metal (against the real difference in Mehl et al., arXiv:2010.07168). So a metal's formation energy can be about 0.1 eV too high for each Sn atom, as our fit to measured intermetallics also finds, with a wide scatter. That changes its energy above the hull only where elemental Sn is a competing phase."], "caution": "Some of these results are doubtful; see the notes after them.", "values": {"formation_energy_eV_per_atom": -0.538, "energy_above_hull_meV_per_atom": 40, "cohesive_energy_eV_per_atom": 3.35, "band_gap_eV": 0.0, "states_at_fermi_level_per_eV_per_atom": 0.35, "unenhanced_sommerfeld_coefficient_mJ_per_K2_per_mol_of_atoms": 0.83, "density_g_per_cm3": 4.78, "volume_Å3_per_atom": 31.1, "magnetic_order": "none", "formation_energy_with_spin_orbit_eV_per_atom": -0.539, "band_gap_with_spin_orbit_eV": 0.0, "states_at_fermi_level_with_spin_orbit_per_eV_per_atom": 0.35, "dimensions_of_bonding": 3, "is_polar": true, "nearest_neighbours_Å": {"Al–Sn": 2.58, "Sr–Sn": 3.21}, "neighbours": {"Sr1": "7 Sn at 3.21 to 3.77 Å, 2 Al at 3.52 Å and 4 Sr at 4.17 Å", "Sr2": "8 Sn at 3.54 to 4.04 Å and 4 Al (2 at 3.57 and 2 at 3.74 Å)", "Sr3": "8 Sn at 3.46 to 3.93 Å, 3 Al (1 at 3.60, 1 at 3.70 and 1 at 3.78 Å) and 1 Sr at 4.17 Å", "Al1": "4 Sn (1 at 2.63, 2 at 2.70 and 1 at 2.82 Å), 1 Al at 3.16 Å and 5 Sr (1 at 3.52, 2 at 3.60 and 2 at 3.70 Å)", "Al2": "3 Sn (1 at 2.58, 1 at 2.63 and 1 at 2.64 Å) and 6 Sr (2 at 3.57, 2 at 3.74 and 2 at 3.78 Å)", "Sn1": "2 Al at 2.82 Å (68° apart), 4 Sn (2 at 3.25 and 2 at 3.56 Å) and 5 Sr (1 at 3.57 and 4 at 3.68 Å)", "Sn2": "1 Al at 2.63 Å, 1 Sn at 2.99 Å (Al–Sn–Sn 98°) and 7 Sr at 3.48 to 4.04 Å", "Sn3": "2 Al at 2.58 and 2.63 Å, 1 Sn at 2.85 Å and 6 Sr (2 at 3.53, 2 at 3.64 and 2 at 3.76 Å)", "Sn4": "1 Al at 2.64 Å, 2 Sn at 2.85 and 2.99 Å and 6 Sr (2 at 3.52, 2 at 3.54 and 2 at 3.70 Å)", "Sn5": "2 Al at 2.70 Å (72° apart), 6 Sr at 3.21 to 3.93 Å and 2 Sn at 3.25 and 3.56 Å"}, "lowest_mixture_of_other_formulas": [{"formula": "SrSn", "space_group": "Cmcm", "share_of_atoms": 0.5, "formation_energy_eV_per_atom": -0.795, "structure_is_from": "the Materials Project"}, {"formula": "SrSn2", "space_group": "P6_3mc", "share_of_atoms": 0.3, "formation_energy_eV_per_atom": -0.604, "structure_is_by_analogy": true}, {"formula": "Al", "share_of_atoms": 0.2}], "energy_above_that_mixture_meV_per_atom": 40}, "structure": {"cell": {"a": 10.102, "b": 27.242, "c": 9.042}, "sites": [["Sr", "4a", 0, 0, 0], ["Sr", "8b", 0.25, 0.25, 0.1084], ["Sr", "16e", 0.2263, 0.1053, 0.3643], ["Al", "8c", 0, 0.0581, 0.6525], ["Al", "8c", 0, 0.1999, 0.8733], ["Sn", "4a", 0, 0, 0.3948], ["Sn", "8c", 0, 0.1345, 0.0881], ["Sn", "8c", 0, 0.154, 0.6231], ["Sn", "8c", 0, 0.2036, 0.3449], ["Sn", "8d", 0.217, 0, 0.6607]], "relaxed_in": "r²SCAN", "before_relaxation": {"source": "a guess, made by putting other elements into a known structure and scaling its cell", "space_group": "Fmm2", "cell": {"a": 10.574, "b": 26.208, "c": 8.848}, "sites": [["Sr", "4a", 0, 0, 0], ["Sr", "8b", 0.25, 0.25, 0.0805], ["Sr", "16e", 0.2234, 0.1028, 0.3339], ["Al", "8c", 0, 0.0608, 0.627], ["Al", "8c", 0, 0.2004, 0.8362], ["Sn", "4a", 0, 0, 0.3905], ["Sn", "8c", 0, 0.1453, 0.0684], ["Sn", "8c", 0, 0.1558, 0.5864], ["Sn", "8c", 0, 0.2031, 0.3212], ["Sn", "8d", 0.1891, 0, 0.6052]]}}, "notes_on_the_results": {"notes": ["DFT reaches this structure both by itself and after a learned potential has taken the relaxation's first steps. No distortion of lower symmetry was looked for, except any that an order of spins or orbitals brings, so the crystal may be unstable against one.", "The crystal's relaxation moved far from the starting structure.", "No moments survive from a start with parallel spins."]}, "run_times": {"relaxation_and_ground_state": ["The learned potential PET-MAD, first guess at the structure, which DFT may not use (20 atoms): 13 s on 4 vCPUs (Intel Xeon).", "r²SCAN single point, 3 runs (20 atoms): from 21 s (64 k-points, light settings) to 42 s (25 k-points, spin-polarised) on 4 vCPUs (AMD EPYC), summing to 99 s.", "r²SCAN single point, 2 runs (20 atoms): 20 s (64 k-points, spin-polarised, light settings) and 34 s (144 k-points) on 16 vCPUs (AMD EPYC).", "r²SCAN relaxation, 2 runs (20 atoms): 17 s (24 k-points, 6 steps) and 31 s (64 k-points, 5 steps) on 16 vCPUs (AMD EPYC).", "r²SCAN single point with band energies (20 atoms, 72 k-points, bands at 77 k-points): 97 s on 16 vCPUs (Intel Xeon).", "r²SCAN single point with density of states (20 atoms, 48 k-points, 384-point k-mesh for the density of states): 48 s on 16 vCPUs (Intel Xeon).", "r²SCAN+SOC single point with density of states (20 atoms, 48 k-points, 384-point k-mesh for the density of states): 1.9 min on 16 vCPUs (AMD EPYC).", "Together these used 1.7 vCPU-hours."]}}